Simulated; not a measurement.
{"formula": "Mg2Ga2Se5", "space_group": "P-3m1", "property": "one free layer's structure and bands, and the energy to peel it off the crystal", "method": {"name": "r²SCAN+rVV10, with HSE06 for the gap that is marked so", "program": "dft", "known_error": "In our tests its exfoliation energies lay within the wide scatter of measurements for three crystals and 35% under the one measurement for a fourth, the gaps of 11 monolayers were on average a fifth narrower than tunnelling spectra give on a substrate (which itself narrows them), and the ionisation energies of three dichalcogenides were within 0.15 eV of the usual values on a substrate, so that with the narrow gaps their affinities came out 0.4 to 0.6 eV too large, while wide-gap BN's ionisation energy was 1.5 eV too small. Those tests were all without HSE06."}, "notes": ["The layer's values leave out spin–orbit coupling.", "The shortest contact between the crystal's layers is Se–Se.", "The layer was relaxed with about 14 Å of vacuum between its images, keeping its symmetry, and wasn't tested for distortions or unstable vibrations. Its cell is converged to about 0.3% by its stress, with any steps made between relaxations in fixed cells.", "The space group and the ground state are the bulk crystal's, as are the sizes of the errors in the later notes, though their warnings about the method hold for the layer too."], "caution": "Some of these results are doubtful; see the notes after them.", "values": {"exfoliation_energy_meV_per_Å2": 15.8, "exfoliation_energy_meV_per_atom": 23, "layer_band_gap_eV": 1.16, "layer_gap_is_direct": true, "layer_valence_top_at": "Γ", "layer_conduction_bottom_at": "Γ", "layer_band_gap_hse06_eV": 1.59, "layer_ionisation_energy_eV": 5.3, "layer_electron_affinity_eV": 4.14, "layer_magnetic_order": "none", "layer_thickness_between_outermost_nuclei_Å": 12.74, "layer_strain_when_freed_percent": 0.0, "layer_spacing_in_the_crystal_Å": 16.0, "shortest_contact_between_layers_Å": 3.96}, "structure": {"free_layer": {"layer_group_in_its_standard_setting": "p-3m1", "cell": {"a": 3.881, "b": 3.881, "gamma": 120.0}, "columns": ["element", "x", "y", "height_Å"], "atoms": [["Mg", 0.3333, 0.6667, -1.592], ["Mg", 0.6667, 0.3333, 1.592], ["Ga", 0.6667, 0.3333, -5.288], ["Ga", 0.3333, 0.6667, 5.288], ["Se", 0.3333, 0.6667, -6.369], ["Se", 0.6667, 0.3333, -2.981], ["Se", 0.0, 0.0, 0.0], ["Se", 0.3333, 0.6667, 2.981], ["Se", 0.6667, 0.3333, 6.369]], "relaxed_in": "r²SCAN+rVV10"}, "bulk_crystal": {"cell": {"a": 3.881, "c": 16.001}, "sites": [["Mg", "2d", "1/3", "2/3", 0.0995], ["Ga", "2d", "1/3", "2/3", 0.6696], ["Se", "1a", 0, 0, 0], ["Se", "2d", "1/3", "2/3", 0.3978], ["Se", "2d", "1/3", "2/3", 0.8137]], "relaxed_in": "r²SCAN+rVV10", "starting_structure": "a calculated one, made by putting other elements into a structure from the Materials Project or the Crystallography Open Database and relaxing it with the learned potential PET-OMat"}}, "ground_state": {"method": "r²SCAN+rVV10", "program": "dft", "energy_above_hull_meV_per_atom": 8, "magnetic_order": "none"}, "notes_on_the_results": {"notes": ["Where the edges lie is less sure than the gap, since other valleys may come close.", "In HSE06, by the DFT code, at the same positions and without spin–orbit coupling, the layer's gap is 1.59 eV, direct or nearly so. The crystal's gap in HSE06 is 1.38 eV.", "The remaining notes are on the crystal's structure and ground state.", "At its size, the gap in r²SCAN+rVV10 is typically 20 to 40% too narrow, by our tests, and can be under half the real one."]}, "run_times": {"this_property": ["r²SCAN+rVV10 single point, 5 runs (9 atoms): from 9 s (36 k-points, cell with vacuum) to 20 s (192 k-points) on 4 vCPUs (AMD EPYC), summing to 64 s.", "r²SCAN+rVV10 single point (9 atoms, 192 k-points): 11 s on 16 vCPUs (AMD EPYC).", "r²SCAN+rVV10 relaxation in a fixed cell, 2 runs (9 atoms, 64 k-points, cell with vacuum): 6 s (4 steps) and 7 s (5 steps) on 16 vCPUs (AMD EPYC).", "r²SCAN+rVV10 single point with band energies, 2 runs (9 atoms, 36 k-points, cell with vacuum): 10 s (bands at 6 k-points) and 18 s (bands at 37 k-points) on 4 vCPUs (AMD EPYC).", "HSE06 single point with band energies (9 atoms, 49 k-points, bands at 1 k-point, cell with vacuum): 29 s on 16 vCPUs (AMD EPYC).", "HSE06 single point (9 atoms, 98 k-points): 17 s on 16 vCPUs (AMD EPYC).", "Together these used 25 vCPU-minutes."]}}